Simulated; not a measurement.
{"formula": "CsCeSiS4", "space_group": "Pnma", "property": "surface energy and band edges", "of": {"face": "(1 1 0)", "termination": "S (out of 3 S), with S (out of CeS) at 0.73 Å, Ce (out of CeS) at 1.05 Å, Si at 1.46 Å, 2 S (out of 3 S) at 1.85 Å, Cs at 2.26 Å, Cs at 2.67 Å, 3 S at 3.10 Å, Si at 3.48 Å, CeS at 3.87 Å, CeS at 4.19 Å, Si at 4.58 Å, 3 S at 4.96 Å and Cs at 5.38 Å beneath it as cut"}, "method": {"name": "r²SCAN+rVV10 on a slab", "program": "dft"}, "notes": ["The cut isn't flat, but goes round some atoms.", "The cut breaks 8.1 Cs–S (3.48 to 3.67 Å) and 6.5 Ce–S (2.94 to 3.48 Å) bonds per nm², for the two new faces together.", "The slab is bare and stoichiometric. A learned potential (PET-OMat) chose its cut and starting positions, from which r²SCAN+rVV10 relaxed it, with its middle held.", "The remaining notes are on the crystal's structure and ground state.", "r²SCAN leaves the 4f electron of trivalent Ce at the Fermi level, which can make an insulator a metal. A partly filled 4f shell has several states in r²SCAN, and a calculation can end in one that is up to 0.1 eV per atom above the lowest.", "r²SCAN+rVV10 can choose the wrong magnetic order, or give one to a crystal that really has none."], "caution": "Some of these results are doubtful; see the notes after them.", "structure": {"cell": {"a": 17.785, "b": 6.665, "c": 6.46}, "sites": [["Cs", "4c", 0.217, 0.25, 0.0082], ["Ce", "4c", 0.4769, 0.25, 0.2118], ["Si", "4c", 0.4124, 0.25, 0.7152], ["S", "4c", 0.0283, 0.25, 0.8676], ["S", "4c", 0.3421, 0.25, 0.4539], ["S", "8d", 0.1056, 0.4988, 0.4114]], "relaxed_in": "r²SCAN+rVV10", "starting_structure": "a calculated one from the Materials Project", "slab": {"atoms": 56, "thickness_A": 12.5, "surface_cell": {"a": 6.46, "b": 18.99, "gamma": 90.0}}}, "values": {"surface_energy_J_per_m2": null, "ionisation_energy_eV": null, "electron_affinity_eV": null}, "ground_state": {"method": "r²SCAN+rVV10", "program": "dft", "energy_above_hull_meV_per_atom": 0, "magnetic_order": "ferromagnetic", "kind_of_order_is_decided_in_this_method": false}, "notes_on_the_results": {"notes": ["Those differ slightly, which adds to the error of any difference between the runs, and can by itself fail a check.", "The slab, or the cell that it's set against, may not have kept the crystal's state of spins and orbitals. So its figures are unreliable, and none is given as a value.", "The remaining notes are on the crystal's structure and ground state.", "The magnetic order is undecided, since the lowest states are too close to rank with confidence.", "Beside the open 4f shell of trivalent Ce, the gap in r²SCAN+rVV10 usually opens at the 4f levels, and one of this size was typically a third of HSE06's in our tests."], "on_the_method": {"known_error": "None applies, since it gives no value."}}, "run_times": {"this_property": ["The learned potential PET-OMat, first guess at the structure, which DFT may not use (28 atoms): 17 s on 4 vCPUs (AMD EPYC).", "The learned potential PET-OMat, screening and relaxations of candidate slabs, 4 runs: from 71 s (at most 96 atoms, 1 face) to 8.6 min (at most 96 atoms, 13 faces) on 16 vCPUs, summing to 18 min.", "r²SCAN+rVV10 relaxation in a fixed cell (28 atoms, 16 k-points, spin-polarised, cell with vacuum, 5 steps): 7.4 min on 16 vCPUs (AMD EPYC).", "r²SCAN+rVV10 relaxation in a fixed cell, 3 runs (56 atoms, spin-polarised, cell with vacuum): from 84 min (8 k-points, 6 steps) to 2.4 h (16 k-points, 4 steps) on 32 vCPUs, summing to 6.2 h.", "r²SCAN+rVV10 single point, 4 runs (28 atoms, spin-polarised): from 1.9 min (50 k-points) to 4.6 min (25 k-points, cell with vacuum) on 16 vCPUs, summing to 14 min.", "r²SCAN+rVV10 single point, 3 runs (56 atoms, spin-polarised, cell with vacuum): from 63 min (25 k-points) to 95 min (10 k-points) on 32 vCPUs (Intel Xeon), summing to 4.1 h.", "r²SCAN+rVV10 relaxation in a fixed cell, with its SCF unconverged, 5 runs (spin-polarised, cell with vacuum): from 26 min (56 atoms, 8 k-points) to 2.5 h (84 atoms, 8 k-points) on 16 vCPUs, summing to 5.4 h.", "r²SCAN+rVV10 single point, with its SCF unconverged, 3 runs (56 atoms, spin-polarised, cell with vacuum): from 19 min to 37 min (both of those: 10 k-points) on 16 vCPUs (AMD EPYC), summing to 80 min.", "r²SCAN+rVV10 single point with band energies, with its SCF unconverged (56 atoms, 25 k-points, bands at 16 k-points, spin-polarised, cell with vacuum): 37 min on 16 vCPUs (Intel Xeon).", "r²SCAN+rVV10 single point with band energies (56 atoms, 25 k-points, bands at 16 k-points, spin-polarised, cell with vacuum): 2.5 h on 32 vCPUs (Intel Xeon).", "r²SCAN+rVV10 single point with band energies, 2 runs (28 atoms, bands at 1 k-point, spin-polarised): 77 s (12 k-points) and 1.9 min (36 k-points) on 16 vCPUs.", "r²SCAN+rVV10 relaxation in a fixed cell, out of memory (84 atoms, 8 k-points, spin-polarised, cell with vacuum): 2 s on 32 vCPUs (Intel Xeon).", "r²SCAN+rVV10 relaxation in a fixed cell, 2 runs (8 k-points, spin-polarised, cell with vacuum, 6 steps): 3.7 min (56 atoms) and 8.4 min (84 atoms) on 16 vCPUs.", "r²SCAN+rVV10 single point, 3 runs (spin-polarised, cell with vacuum): from 58 s (56 atoms, 3 k-points) to 6.6 min (84 atoms, 10 k-points) on 16 vCPUs (AMD EPYC), summing to 9.7 min.", "r²SCAN+rVV10 single point with band energies (84 atoms, 10 k-points, bands at 11 k-points, spin-polarised, cell with vacuum): 9.1 min on 16 vCPUs (AMD EPYC).", "HSE06 single point (28 atoms, 12 k-points, spin-polarised): 5.0 min on 32 vCPUs (Intel Xeon).", "HSE06 single point, with its SCF unconverged, 2 runs (56 atoms, 3 k-points, spin-polarised, cell with vacuum): 7.8 to 16 min each on 32 vCPUs.", "Together these used 558 vCPU-hours.", "These runs were for 4 cuts of its faces together."]}}